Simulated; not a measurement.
{"formula": "Ca3AsP", "space_group": "C2/c", "property": "band gap", "method": {"name": "HSE06, without phonons or spin–orbit coupling, but for the values that name the coupling", "program": "dft", "known_error": "In our tests on 150 semiconductors to which it gave 1 to 4 eV, HSE06 missed the measured gap by 0.3 eV on average, and was up to about 1 eV too narrow in ionic ones."}, "structure": {"cell": {"a": 14.839, "b": 10.415, "c": 7.48, "beta": 94.96}, "sites": [["Ca", "8f", 0.0839, 0.1313, 0.1084], ["Ca", "8f", 0.1187, 0.4657, 0.9621], ["Ca", "8f", 0.181, 0.1611, 0.6348], ["As", "4e", 0, 0.3577, 0.25], ["As", "4e", 0, 0.8913, 0.25], ["P", "8f", 0.2466, 0.4108, 0.7067]], "relaxed_in": "r²SCAN+rVV10", "starting_structure": "a calculated one from the Alexandria database"}, "values": {"band_gap_eV": 1.8, "gap_type": "direct", "valence_top_at": "Γ", "conduction_bottom_at": "Γ", "least_direct_gap_eV": 1.8, "band_gap_with_spin_orbit_eV": 1.79}, "ground_state": {"method": "r²SCAN+rVV10", "program": "dft", "energy_above_hull_meV_per_atom": 107, "band_gap_eV": 1.54, "magnetic_order": "none"}, "notes_on_the_results": {"notes": ["The gap with spin–orbit coupling is HSE06's, less the 0.01 eV that the coupling takes from the gap in r²SCAN on this structure.", "The remaining notes are on the crystal's structure and ground state.", "Another structure of this formula, one from Alexandria in space group P2_1/c, lies 71 meV per atom below the crystal."]}, "run_times": {"this_property": ["HSE06 single point with band energies (20 atoms, 3×3×3 k-mesh, bands at 6 k-points): 28 s on 32 vCPUs (AMD EPYC).", "r²SCAN single point (20 atoms, 24 k-points): 14 s on 4 vCPUs (Intel Xeon).", "r²SCAN single point (20 atoms, 64 k-points): 9 s on 16 vCPUs (AMD EPYC).", "r²SCAN single point with band energies (20 atoms, 24 k-points, bands at 68 k-points): 25 s on 16 vCPUs (AMD EPYC).", "r²SCAN single point with band energies (20 atoms, 24 k-points, bands at 5 k-points): 15 s on 4 vCPUs (AMD EPYC).", "r²SCAN+SOC single point with band energies (20 atoms, 24 k-points, with a search for the band edges over many further k-points): 31 s on 16 vCPUs (AMD EPYC).", "Together these used 34 vCPU-minutes.", "Of these, the runs added for a study of the band edges with spin–orbit coupling (methods run: r²SCAN, r²SCAN+SOC) used 19 vCPU-minutes.", "A calculation may also rest on runs that weren't added for it."]}}